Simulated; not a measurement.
{"formula": "HfNb3Ru4", "space_group": "Pmmm", "property": "magnetic ground state among collinear orders", "method": {"name": "r²SCAN", "program": "dft", "known_error": "On metals with no moment on V to Ni or in an f shell in our tests, it told rightly whether a magnet has a net moment or is an antiferromagnet in 4 of 7, gave moments to 7 of 18 that have no magnetic order, and made weak magnets' moments several times too large. Its competing phases and elements may have used any of our builds. Put on one zero, their energies agreed within 0.13 meV per atom in nine of ten, but about one magnetic run in fifty ended in another state."}, "notes": ["The moments are spins alone, and a site's is that within a sphere whose radius is about 0.4 of its atom's shortest bond.", "A label such as Nb1 counts that element's sites, in the structure's order.", "The values with spin–orbit coupling rest on a further run, with no atom moved and the spins started along c. All the others leave it out.", "The polarisation is averaged over about 0.1 eV.", "The magnetic orders were compared without spin–orbit coupling, which is strong on Ru, and can change which is lowest.", "r²SCAN can give a metal moments that are too large, or that the real one lacks, and can choose the wrong order."], "caution": "Some of these results are doubtful; see the notes after them.", "structure": {"cell": {"a": 3.158, "b": 4.505, "c": 9.032}, "sites": [["Hf", "1a", 0, 0, 0], ["Nb", "1c", 0, 0, 0.5], ["Nb", "2r", 0, 0.5, 0.2572], ["Ru", "1f", 0.5, 0.5, 0], ["Ru", "1h", 0.5, 0.5, 0.5], ["Ru", "2s", 0.5, 0, 0.2479]], "relaxed_in": "r²SCAN", "starting_structure": "a calculated one from the Alexandria database"}, "values": {"magnetic_order": "ferromagnetic", "kind_of_order_is_decided_in_this_method": true, "net_moment_μB_per_formula_unit": 1.37, "magnetisation_T": 0.12, "site_moments_μB": {"Hf": -0.03, "Nb1": 0.12, "Nb2": 0.06, "Ru1": 0.12, "Ru2": 0.51, "Ru3": 0.29}, "spin_polarisation_at_fermi_level_percent": 50, "with_spin_orbit": {"sizes_of_spin_moments_μB": {"Ru": {"from": 0.11, "to": 0.49}}, "net_spin_moment_μB_per_formula_unit": 1.26}, "without_it_on_the_same_k_points": {"sizes_of_spin_moments_μB": {"Ru": {"from": 0.11, "to": 0.5}}, "net_spin_moment_μB_per_formula_unit": 1.28}, "list_of_orders": [{"order": "parallel spins", "energy_meV_per_magnetic_atom": 0}, {"order": "spins opposed in none of the Ru2–Ru2 pairs at 3.16 Å, all of the Ru3–Ru3 pairs at 4.48 Å and none of the Ru2–Ru2 pairs at 4.50 Å", "energy_meV_per_magnetic_atom": 9.0}, {"order": "spins opposed in none of the Ru2–Ru2 pairs at 3.16 Å and all at 4.50 Å (0.5 μB on only 1/3 of the Ru)", "energy_meV_per_magnetic_atom": 12.9}, {"order": "spins opposed in all of the Ru2–Ru2 pairs at 3.16 Å, none of the Ru3–Ru3 pairs at 4.48 Å and none of the Ru2–Ru2 pairs at 4.50 Å (0.3 μB on Ru)", "energy_meV_per_magnetic_atom": 13.9}]}, "ground_state": {"method": "r²SCAN", "program": "dft", "energy_above_hull_meV_per_atom": 80}, "notes_on_the_results": {"notes": ["By their coarse meshes of k-points, the list's energies can be several meV off.", "This is the lowest state found from 17 collinear starts. The list's distances and energies, per magnetic atom, are from rougher runs with fewer k-points, on the structure relaxed from parallel spins. With the full k-points, and relaxed only where that promised a gain, the best other state lies 8.9 meV per magnetic atom higher. The list leaves out the state without moments, which lies at +18.9. The atoms that count as magnetic here are 3/4 of the Ru."]}}